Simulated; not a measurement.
{"material": "amorphous Ta₅₉Nb₂₃Al₁₈", "nominal_atomic_percent": {"Al": 18.0, "Nb": 23.0, "Ta": 59.0}, "how_its_cells_were_made": "The learned potential PET-MAD-S 1.6 cooled 6 melts of about 100 atoms (starting temperature 3000 to 3400 K) at 33 to 110 K/ps, with its pressure corrected to DFT's, to 45% of their starting temperature, and then to 300 K in a few ps. VASP, in r²SCAN at one k-point, without spin, then relaxed each glass's atoms and volume at 0 K. So fast a quench leaves more disorder than a real glass has, and the composition may really crystallise or unmix.", "cells": 6, "density": {"method": "The volume that VASP's r²SCAN gave after the learned potential's quench.", "known_error": "Against 31 measured amorphous metals it was 3% high on average, and its root-mean-square error in a change was 9%.", "g_per_cm3": 12.3}, "resistivity": {"method": "Calculated by the Kubo–Greenwood formula, in r²SCAN without spin, by our plane-wave PAW DFT code, at 500 eV on a shifted 3×3×3 mesh. The formula's delta function is broadened to a half-width of 0.1 eV at 1/e of its height. The cells' conductivities are averaged over the axes and then over the cells. The structure is VASP's relaxed one, with no thermal motion, so the temperature enters only by the Fermi function. Spin–orbit coupling, localisation beyond the cell, and a real sample's impurities, voids and surfaces are left out.", "known_error": "It narrowly missed our bar on 93 measured amorphous metals with under 40% of Mn, Fe and Co. It was about 10% low on average, and the root-mean-square error of the logarithm was 26% (32% among films), against 53% for one constant. By a split made afterwards, the 71 that are based on transition metals give 21% against 28%, with 83% of clearly different pairs in the right order, where our bar is 85%. All ten that measure over 300 µΩ cm came out at 0.4 to 0.7 of that. Only one of the 93 held nitrogen, and none was a boride or phosphide of an early transition metal.", "numerical_tests": "In tests on other cells, a 4×4×4 mesh moved seven resistivities by −2 to +7%. In PBEsol, 200 atoms moved three glasses' by about 1%, and raised a better conductor's by 19%. Our own sum on VASP's matrix elements agreed within 3% in three cells, in r²SCAN and PBEsol.", "cautions": ["Some of these results are doubtful; see the notes after them."], "at_300_k_microohm_cm": 149.0, "its_standard_error_over_the_cells": 3.0, "by_cell_microohm_cm": {"1": 152.0, "2": 153.0, "3": 149.0, "4": 141.0, "5": 143.0, "6": 158.0}, "at_other_broadenings_microohm_cm": {"0.05 eV": 155.0, "0.2 eV": 145.0, "0.4 eV": 141.0}, "notes_on_the_results": {"cautions": ["In cells 1, 2, 3 and 5, Bragg reflections are stronger than in most of our glasses, and such partial order can lower the resistivity.", "In cells 1 and 6, the program found no broadening at which the conductivity is level at 300 K.", "Among the checked alloys that were calculated at 100 to 200 µΩ cm, one constant did as well as this method (22%), so a small difference from another such alloy may not be real."]}}, "thermal_conductivity": {"method": "The electrons' part is from the same Kubo–Greenwood sums, in r²SCAN without spin, by our plane-wave PAW DFT code. The vibrations' part is by the harmonic theory of Allen and Feldman, in r²SCAN without spin, by our plane-wave PAW DFT code. That relaxed the atoms of cells 1 and 2 again, and found the force constants by perturbation theory, at 500 eV and Γ with the levels smeared by 0.2 eV. They were interpolated to 4×4×4 wavevectors, and the theory's delta function was given a standard deviation of 0.46 meV. The structure is frozen at every temperature. Anharmonicity and the long free paths of sound waves are left out.", "known_error": "It failed our check on 17 totals from laboratories, with a root-mean-square error of the logarithm of 44%, against 42% for a guess from one resistivity for all. Without one paper's three Fe–Sn films, whose values are indirect, those are 27 and 39%. By a split made afterwards, the seven non-magnetic ones, all bulk glasses of Zr or Pd, give 9 and 15%, but are too few to judge by. The electrons' part has the resistivity's error. In five non-magnetic glasses the vibrations' part was 0.4 to 0.8 of what the measured total leaves after the Wiedemann–Franz law. Only room temperature was compared.", "total_at_300_k_w_per_m_k": 5.44, "electrons_part_at_300_k_w_per_m_k": 4.98, "their_lorenz_number_v2_per_k2": 2.47e-08, "vibrations_part_at_300_k_w_per_m_k": 0.46, "total_by_temperature_w_per_m_k": {"100 K": 2.02, "150 K": 2.89, "200 K": 3.74, "250 K": 4.59, "300 K": 5.44, "400 K": 7.14, "500 K": 8.84, "600 K": 10.6}}, "thermopower": {"method": "The same Kubo–Greenwood sums, in r²SCAN without spin, by our plane-wave PAW DFT code.", "known_error": "It isn't converged in the mesh or the broadening, and halving or doubling that flipped its sign in about a third of 270 alloys. In three papers' nine glasses, eight of them based on Ca or Ga, its sign was right, and its root-mean-square error was 4 µV/K, against 6 for guessing zero. It didn't follow their changes with composition.", "at_300_k_microvolt_per_k": 2.0, "its_standard_error_over_the_cells": 0.7, "at_other_broadenings_microvolt_per_k": {"0.05 eV": 5.2, "0.2 eV": 1.5}}, "density_of_states": {"method": "Our sums over the same levels, in r²SCAN without spin, by our plane-wave PAW DFT code, each broadened by exp(−x²/s²) with s = 0.15 eV, and counting both spins.", "known_error": "It wasn't checked against measurements. A measured Sommerfeld coefficient is larger than the bare one, by the electrons' coupling to vibrations and spins.", "at_the_fermi_level_per_ev_and_atom": 0.75, "bare_sommerfeld_coefficient_mj_per_k2_and_mole_of_atoms": 1.8, "by_depth_below_the_fermi_level_per_ev_and_atom": {"0.5 eV": 0.96, "1 eV": 1.15, "1.5 eV": 1.26, "2 eV": 1.12, "2.5 eV": 0.85, "3 eV": 0.67, "3.5 eV": 0.67, "4 eV": 0.59, "4.5 eV": 0.41, "5 eV": 0.28, "5.5 eV": 0.2, "6 eV": 0.17, "6.5 eV": 0.16, "7 eV": 0.14, "7.5 eV": 0.11, "8 eV": 0.09}}, "thermodynamics": {"method": "Our harmonic sums over the modes of cells 1 and 2, in r²SCAN without spin, by our plane-wave PAW DFT code, at constant volume and with no part for electrons or spins.", "known_error": "They weren't checked against measurements. They leave out anharmonicity, expansion, the glass transition and the configurational entropy.", "heat_capacity_j_per_g_k": {"100 K": 0.124, "150 K": 0.152, "200 K": 0.165, "250 K": 0.172, "300 K": 0.177, "400 K": 0.181, "500 K": 0.183, "600 K": 0.185}, "vibrational_entropy_at_300_k_j_per_k_and_mole_of_atoms": 36.3, "zero_point_energy_mev_per_atom": 29.7}, "notes_on_the_results": {"remarks": ["3 of the 6 melts showed Bragg peaks at first, and ended amorphous only when cooled again, faster."]}, "run_times": ["r²SCAN ground state and Kubo–Greenwood sums in our DFT code, 6 runs (100 atoms): 281 to 376 s each on 16 vCPUs (AMD EPYC).", "r²SCAN relaxation, perturbation theory and Allen–Feldman sums in our DFT code, 2 runs (100 atoms): 756 to 871 s each on 16 vCPUs (AMD EPYC)."]}